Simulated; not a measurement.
{"step": "Ru(C6H6)(chd)* → Ru(chd)* + C6H6*", "covered_by": "chd*, 2 in the cell, or 1.2 a nm²", "abbreviations": {"chd": "1,3-cyclohexadiene, C6H8", "C6H6": "benzene, C6H6"}, "face": "RuAl(100)", "about": "Part of a network of reactions for the thermal atomic layer deposition of RuAl on itself. The slab was cut from the crystal at rev-vdW-DF2's lattice (a = 2.993 Å), and is 8.8 Å thick, with its lowest 57% of atoms held and Al outermost. In rev-vdW-DF2 it had the lowest surface energy of 8 endings of 5 low-index faces that aren't polar, each in its smallest cell, at chemical potentials midway between those of the film's equilibria with its two neighbouring solids. In rev-vdW-DF2's tests of this slab with Cl, CO and an adatom, a finer k-mesh than the energies' moved an energy of adsorption by up to 0.02 eV (0.9%), a wider cell (where the site was the same) by 0.02 eV (0.9%), and more held layers by 0.02 eV (1.2%), where the percentages are of those energies' mean size.", "method": "Plane-wave PAW DFT in our DFT code. rev-vdW-DF2 made the structures and vibrations, from starts that learned potentials proposed, and r²SCAN+rVV10, optB88-vdW and RPBE are single points on those structures. optB88-vdW is close kin to rev-vdW-DF2, so their agreement shows little. RPBE has no dispersion, so it binds large fragments too weakly, to the slab and to each other. A star marks what is adsorbed. Energies are electronic, with no zero-point energy unless they say so. PET-MAD ran with D3 dispersion. The slab is Al72Ru54, with its lowest 72 atoms held, in a cell of 1.61 nm² by 30 Å, with a dipole correction. Its k-mesh is 2×2 shifted for structures and 3×3 for energies, which are extrapolated from a Gaussian smearing of 0.2 eV. Each energy had a search for lower electronic states. rev-vdW-DF2's also tested for a magnet, and the other methods have spin only where it found one. In a bond or a structure the slab's atoms are marked (s) and the layer's (l), and z is from the slab's highest atom under the layer alone. Atoms count as bonded within 1.22 times the sum of their covalent radii plus 0.1 Å, and hollows of different stacking aren't told apart. Wavenumbers are with the slab held still, so by the reduced mass the stretch of a bond to one of its atoms is too low, by up to about half where that atom is much the lighter. The layer is held still too, so the stretch of a heavy atom's bond to one of its light atoms can be several times too low. The layer's copies are spectators, and whatever the equation names is added to them. Every structure has that same count, which stay whole on the slab but are arranged anew, and its energy is taken against the layer alone, as its own search arranged it, which needn't be the lowest way. What is added can squeeze the spectators into the rest of a small cell, which can cost more than on a wide face at this coverage. Only a metal atom that is added, bare or in a complex, may bond to spectators, and not if one of its ligands is their like. Any other bond to one counts as another species, and so as another step. Whether such a layer would form, or last at a process's temperature, isn't tested here. Each reactant and product is at its lowest found, in a cell of its own with the whole layer. But Ru(C6H6)(chd)* was sought by landing the free molecule, so a lower form may lie behind a barrier. A path may pass through such a form, and the values still count from the given one.", "the_layer_alone_in_rev-vdW-DF2": {"copies_by_their_bonds": {"C to 1 Al (×3)": 2}}, "search": "The learned potential PET-MAD began 64 scans, and refined the lowest. DFT tried 4 of its lowest paths, and a lower one may exist. Moves between sites, of the spectators too, are taken to be faster than the step.", "known_errors": ["Against 15 barriers of small molecules on Ru, Rh, Ir and NiAl, derived from measurements (three are those of functionals that match molecular beams, one of them RPBE), the mean absolute error was 0.41 eV (46% of the mean size) in rev-vdW-DF2, 0.50 (55%) in r²SCAN+rVV10, 0.35 (39%) in optB88-vdW and 0.16 (18%) in RPBE. On average rev-vdW-DF2 put the 7 from the gas 0.56 eV (77%) too low, the 5 splittings on the surface 0.29 eV (31%) too low and the 3 recombinations 0.28 eV (22%) too high. In rev-vdW-DF2, 29 differences between them of over 0.2 eV (0.87 on average) were 58% off, and 86% had the right sign. So rev-vdW-DF2 missed our pass mark (0.2 eV and 25%, with differences under 50% off and 85% right in sign). RPBE met it. Trends between faces are barely tested. No measured case had a halogen, a precursor or a large ligand, or was on Mo or a silicide.", "In all 26 whole reactions that were checked against tabulated enthalpies (of metal halides, carbonyls and RuO₄), all four methods put the way from the gaseous precursor to the film too far uphill, by a mean 1.6 to 1.9 eV a molecule (47% to 57% of the mean size). Their spread doesn't show this error, and how it's shared among the steps is unknown.", "That check is of clean faces. Among spectators only two values were checked, water's binding among O on Ru and CO's barrier to burning among O on Rh (with 0.44 of a layer, against the measured 0.5), and the mean absolute error was 0.18 eV (20% of the mean size) in rev-vdW-DF2, 0.33 (37%) in r²SCAN+rVV10, 0.18 (21%) in optB88-vdW and 0.27 (30%) in RPBE. These are too few for a pass.", "A lower arrangement may exist. A fragment that is no step's reactant has seldom had such a start.", "Of 161 random states and tops on covered faces, a search twice as long from another seed found one lower by over 0.1 eV for 29 (18%), by 1.12 eV at most, and only a higher one for 25. It found one for 1 of the 2 that had none.", "In 14 random cases with no spin in the narrower cells, VASP's r²SCAN+rVV10 gave the saddles' heights over their two ends within 0.008 eV of this program's on average (1.0% of their mean size), and 0.04 eV at worst."], "outcome": "The top is a saddle that was converged on DFT's forces, with a negative curvature along its mode. DFT relaxations from its two sides gave the structures before and after it. Those could stop at 0.05 eV/Å, so either may be a shelf and no true minimum. It's the highest point of a path of several stages, not all of which DFT followed.", "top_above_the_reactants_eV": {"covered": {"rev-vdW-DF2": 1.36, "r²SCAN+rVV10": 1.54, "optB88-vdW": 1.23, "RPBE": 2.21, "range": "0.98 eV, 62% of their mean size (0.31 eV without RPBE)"}}, "top_above_the_free_molecule_eV": {"covered": {"rev-vdW-DF2": 0.58, "r²SCAN+rVV10": 0.71, "optB88-vdW": 0.28, "RPBE": 2.54, "range": "2.26 eV, 220% of their mean size (0.43 eV without RPBE)", "signs": "agree"}}, "rates": {"about": "By transition-state theory, at kT/h over the highest in free energy of the top and the two sides, with no tunnelling, diffusion or count of equivalent paths. Where two fragments meet, a constant is per site, and is to be multiplied by both coverages. The adsorbate's atoms vibrate harmonically on a rigid slab, with imaginary modes and those under 50 cm⁻¹ raised to that, which understates the entropy of what is loosely bound. They leave out the layer's own vibrations and the entropy of its arrangements. The products apart have no energy here, so no rise to them is counted.", "°C": [200, 300, 400], "forward": {"rev-vdW-DF2_zero_point_change_to_the_top_eV": -0.08, "rev-vdW-DF2_prefactor_over_the_top_at_300_°C_per_s": "2.9e+11", "log10_rate_constant_per_s": {"rev-vdW-DF2": [-2.2, 0.2, 1.9], "r²SCAN+rVV10": [-4.2, -1.4, 0.5], "optB88-vdW": [-0.8, 1.4, 2.9], "RPBE": [-11.3, -7.3, -4.5], "range": [10.5, 8.7, 7.4], "range_without_RPBE": [3.4, 2.8, 2.4]}}, "from_the_gas": {"about": "Of an ideal gas that is trapped at every collision, and then either leaves or takes this step, on 15 sites a nm². It assumes a free way to where the path begins, which may be a ready hole in the layer, so the real chance may be orders of magnitude lower.", "collisions_per_site_and_s_at_10_Pa": [5000.0, 4600.0, 4200.0], "log10_chance_per_collision_if_the_way_in_is_free": {"rev-vdW-DF2": [-11.8, -10.6, -9.8], "r²SCAN+rVV10": [-13.1, -11.7, -10.7], "optB88-vdW": [-8.6, -8.0, -7.5], "RPBE": [-32.6, -27.8, -24.4], "range": [24.0, 19.8, 16.9], "range_without_RPBE": [4.5, 3.7, 3.2]}}}, "in_rev-vdW-DF2": {"apart": {"Ru(C6H6)(chd)*": "no bond to the slab"}, "along_the_path": {"before": {"eV_against_the_top_on_the_structures_mesh": -0.35, "parting_Ru1–C18_Å": 2.47, "bonded": "Ru to 2 Al; C to 1 Al (×4)"}, "top": {"eV_against_the_top_on_the_structures_mesh": 0.0, "parting_Ru1–C18_Å": 3.31, "bonded": "Ru to 1 Al; C to 1 Al (×3)"}, "after": {"eV_against_the_top_on_the_structures_mesh": -3.09, "parting_Ru1–C18_Å": 5.73, "bonded": "Ru to 4 Al and 1 Ru; C to 1 Al (×4)"}}, "at_the_top": {"bonds_to_the_slab_Å": {"Ru1–Al(s)": [2.59], "C16–Al(s)": [2.13], "C20–Al(s)": [2.54], "C22–Al(s)": [2.12]}, "own_bonds_Å": {"Ru1–C2": 2.11, "Ru1–C4": 2.11, "C2–C4": 1.43, "Ru1–C6": 2.17, "C4–C6": 1.43, "C6–C8": 1.51, "C8–C11": 1.54, "Ru1–C14": 2.12, "C2–C14": 1.44, "C11–C14": 1.51, "C16–C18": 1.48, "C18–C20": 1.37, "C20–C22": 1.49, "C22–C24": 1.47, "C16–C26": 1.5, "C24–C26": 1.37}, "bader_charge_e": -1.76, "bader_charges_e": {"Ru1": -0.03, "C2": -0.1, "C4": -0.1, "C6": -0.08, "C8": 0.05, "C11": 0.05, "C14": -0.1, "C16": -0.47, "C18": -0.14, "C20": -0.2, "C22": -0.47, "C24": -0.1, "C26": -0.21}, "work_function_eV": {"the_layer_alone": 3.52, "with_it": 3.44}, "wavenumbers_cm-1": "31i 37 51 83 88 95 121 125 132 154 221 225 246 274 361 399 401 442 451 504 538 557 578 587 598 729 749 762 772 799 822 840 848 874 877 885 886 896 918 926 963 983 993 1000 1003 1036 1059 1102 1121 1126 1147 1161 1221 1247 1271 1289 1300 1313 1324 1366 1382 1409 1422 1439 1449 1485 1549 2785 2886 2900 2945 2945 2968 2974 3036 3041 3041 3043 3083 3094 3098", "to_the_nearest_spectators_Å": ["Ru1–H(l) 2.55", "Ru1–H(l) 2.66"]}}, "notes": ["The clean face's top is no saddle.", "The two faces' tops are bound in unlike ways, so their difference includes a change of path.", "In RPBE the reactant lies above the free molecule at this structure, so barriers and rates from that state mean little there."], "run_times": ["a search for a fragment's layers with the learned potential PET-MAD (252 atoms): 9,763 s on 16 vCPUs (AMD EPYC).", "anneals by molecular dynamics, and relaxations with a learned potential, and not DFT (154 atoms): 64 s on one shared H100.", "relaxations with a learned potential, and not DFT (154 atoms): 2 s on one shared H100.", "rev-vdW-DF2 relaxation of a slab in our DFT code, 4 runs (154 atoms): 244 to 289 s each on 16 vCPUs (AMD EPYC).", "rev-vdW-DF2 single point on a slab in our DFT code, with a search for lower electronic states, 3 runs (154 atoms): 85 to 486 s each on 16 vCPUs (AMD EPYC, Intel Xeon).", "a search for a fragment's poses with the learned potential PET-MAD (153 atoms): 1,210 s on 16 vCPUs (AMD EPYC).", "a search for a step's saddles with the learned potential PET-MAD, 2 runs (153 to 181 atoms): 7,087 to 8,609 s each on 16 vCPUs (AMD EPYC).", "a search for a fragment's poses among spectators with the learned potential PET-MAD (181 atoms): 608 s on 16 vCPUs (AMD EPYC).", "rev-vdW-DF2 search for a saddle and its ends in our DFT code, with the learned potential PET-MAD choosing the steps (181 atoms): 11,817 s on 16 vCPUs (Intel Xeon).", "r²SCAN+rVV10 single point on a slab in our DFT code, with a search for lower electronic states, 2 runs (154 to 181 atoms): 427 to 921 s each on 16 vCPUs (Intel Xeon).", "optB88-vdW single point on a slab in our DFT code, with a search for lower electronic states, 2 runs (154 to 181 atoms): 156 to 399 s each on 16 vCPUs (Intel Xeon).", "RPBE single point on a slab in our DFT code, with a search for lower electronic states, 2 runs (154 to 181 atoms): 213 to 317 s each on 16 vCPUs (Intel Xeon).", "rev-vdW-DF2 single point on a slab in our DFT code, with a search for lower electronic states (181 atoms): 167 s on 32 vCPUs (AMD EPYC).", "a run of our DFT code that needed more memory (181 atoms): 5,099 s on 16 vCPUs (Intel Xeon).", "rev-vdW-DF2 force constants of an adsorbate by finite differences in our DFT code (181 atoms): 1,719 s on 32 vCPUs (Intel Xeon).", "rev-vdW-DF2 force constants of an adsorbate by finite differences in our DFT code, 4 runs (181 atoms): 2,324 to 2,861 s each on 16 vCPUs (Intel Xeon)."]}